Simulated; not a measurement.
{"formula": "K2Li2NpTe4", "space_group": "C2/m", "property": "orbital make-up of the electronic states", "method": {"name": "r²SCAN+rVV10, with Löwdin's projections of the states", "program": "our DFT code", "known_error": "In our tests on 61 crystals, our DFT code and VASP agreed within 0.05 eV on a centre and 1 point on a share nine times in ten, but another choice of orbitals often changes a share by 10 to 60% of itself, and typically moves a centre by 0.1 eV, or by 0.3 for an early metal's d and 0.7 for a metal's p."}, "notes": ["Our DFT code projects the states on free atoms' orbitals, made orthogonal by Löwdin's method, and our own script averages over energy, so counts and shares are approximate.", "A shell's centre is the mean energy of the middle 80% of its filled states, over all its element's atoms, and its marks are the means around their 10% and 90% points. Its count includes its share of the bonds, so a formally empty shell has one too.", "Energies are from the valence-band top, and states are counted down to −12 eV, or −17 for K 3p, Np 6d, Te 5s and Te 5p. A shell may have gaps between its marks, so its centre is a mean and needn't be a level. Weight in a distant band can pull a mark far out, and the centre too.", "In reality the 5f states of Np are much changed by spin–orbit coupling and by correlation, which are left out, so their figures are only a rough guide.", "The shares of the highest filled and the lowest empty state are means over any states that are degenerate with them. Those within 0.3 eV can differ, since a flatter band nearby can outweigh that state.", "The rest of the states lies in shells that aren't named, such as most elements' outer s, or in no orbital, as between the atoms. Most metals' empty p shells aren't projected on, so their neighbours' counts and shares take in part of that weight.", "The d shell of Np is wide enough to take in part of the neighbours' states, so its weight in the filled states can be too high.", "These states are calculated without spin–orbit coupling, which would split Te 5p.", "The remaining notes are on the crystal's structure and ground state.", "A partly filled 5f shell has several states in r²SCAN, and a calculation can end in one that is up to 0.1 eV per atom above the lowest, with another gap and another ranking of the magnetic orders.", "The ground state's moments on neptunium are the spins alone, without the orbital moments that spin–orbit coupling brings. The real moments on neptunium, and their order, may be quite different, or they may vanish.", "With moments on an open 5f shell, the gap in r²SCAN+rVV10 was typically one to two thirds of HSE06's in our tests, both without spin–orbit coupling, which may narrow them.", "With spin–orbit coupling a gap in r²SCAN+rVV10 is usually too narrow, so it needn't be nearer the real one than the gap without.", "r²SCAN+rVV10 can choose the wrong magnetic order, or give one to a crystal that really has none."], "structure": {"cell": {"a": 16.344, "b": 4.51, "c": 8.254, "beta": 110.6}, "sites": [["K", "4i", 0.1368, 0, 0.564], ["Li", "4i", 0.3165, 0, 0.01], ["Np", "2a", 0, 0, 0], ["Te", "4i", 0.198, 0, 0.1875], ["Te", "4i", 0.485, 0, 0.2429]], "relaxed_in": "r²SCAN+rVV10", "starting_structure": "a calculated one from the Alexandria database"}, "values": {"filled_shells": {"K 3p": {"electrons_per_atom": 6.0, "centre_eV": -13.65, "lower_mark_eV": -13.7, "upper_mark_eV": -13.6}, "Np 6d": {"electrons_per_atom": 2.4, "centre_eV": null, "lower_mark_eV": null, "upper_mark_eV": -0.9}, "Np 5f": {"electrons_per_atom": 4.0, "centre_eV": -0.85, "lower_mark_eV": -1.5, "upper_mark_eV": -0.3}, "Te 5s": {"electrons_per_atom": 1.7, "centre_eV": -9.78, "lower_mark_eV": -10.2, "upper_mark_eV": -9.2}, "Te 5p": {"electrons_per_atom": 4.8, "centre_eV": -1.33, "lower_mark_eV": -2.5, "upper_mark_eV": -0.3}}, "shares_within_0.3_eV_of_the_valence_band_top_percent": {"Te 5p": 77, "Np 5f": 19, "Np 6d": 1, "the rest": 2}, "shares_within_0.3_eV_of_the_conduction_band_bottom_percent": {"Np 5f": 78, "Te 5p": 17, "Np 6d": 2, "Te 5s": 1, "the rest": 2}, "shares_of_the_highest_filled_state_percent": {"Te 5p": 77, "Np 5f": 21, "the rest": 2}, "shares_of_the_lowest_empty_state_percent": {"Np 5f": 81, "Te 5p": 15, "Te 5s": 1, "the rest": 4}}, "ground_state": {"method": "r²SCAN+rVV10", "program": "our DFT code", "energy_above_hull_meV_per_atom": 0, "magnetic_order": "antiferromagnetic"}, "notes_on_the_results": {"notes": ["Part of Np 6d lies far down, among the s bands, which pull its lower mark down to −9.8 eV, and can pull its centre too, which comes out at −2.69 eV, so neither is given as a value.", "The highest energy at which K 3p holds most of the states is −13.58 eV, and the next band begins 3.00 eV above that."]}, "run_times": {"this_property": ["Our DFT code, r²SCAN+rVV10 single point with density of states (18 atoms, 4×4×4 k-mesh, 448-point k-mesh for the density of states, spin-polarised): 40 min on 16 vCPUs (Intel Xeon)."]}}